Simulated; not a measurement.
{"formula": "Tl2Cd3Cl8", "space_group": "C2/m", "property": "electric field gradients and quadrupole couplings", "method": {"name": "r²SCAN+rVV10", "program": "dft", "known_error": "In our tests on 74 crystals, 83 quadrupole couplings of various elements lay typically 10% from the measured ones, and within 25% four times in five, though small ones can be far off."}, "notes": ["The gradients are for atoms at rest. Vzz is the tensor's principal value of largest size. A coupling is the size of eQVzz/h, for the isotope's tabulated quadrupole moment Q (Stone, IAEA, INDC(NDS)-0833, 2021). A site's number counts its element's sites in the structure's order.", "Spin–orbit coupling is left out, which can move the gradients at and beside Tl. In our tests it moved some heavy elements' by next to nothing, and Bi's in Bi₂Se₃ by over half.", "We haven't compared a gradient at Tl with measurement, so the known error doesn't cover it.", "The remaining notes are on the crystal's structure and ground state.", "Without spin–orbit coupling, the gap in r²SCAN+rVV10 of a halide of Tl or Pb is typically about 10% too narrow.", "With spin–orbit coupling a gap in r²SCAN+rVV10 is usually too narrow, so it needn't be nearer the real one than the gap without."], "structure": {"cell": {"a": 15.243, "b": 7.735, "c": 6.749, "beta": 107.56}, "sites": [["Tl", "4i", 0.2661, 0, 0.8337], ["Cd", "2a", 0, 0, 0], ["Cd", "4h", 0, 0.2589, 0.5], ["Cl", "4i", 0.0999, 0, 0.4017], ["Cl", "4i", 0.3891, 0, 0.5457], ["Cl", "8j", 0.0981, 0.2356, 0.8915]], "relaxed_in": "r²SCAN+rVV10", "starting_structure": "a calculated one from the Alexandria database"}, "values": {"sites": {"Tl": {"Vzz_1e21_V_per_m2": -7.45, "asymmetry": 0.28}, "Cd1": {"Vzz_1e21_V_per_m2": 4.93, "asymmetry": 0.21}, "Cd2": {"Vzz_1e21_V_per_m2": 1.58, "asymmetry": 0.78}, "Cl1": {"Vzz_1e21_V_per_m2": -1.93, "asymmetry": 0.34, "Vzz_axis": "at 70° to its shortest bond (to Cd)", "isotope": "35Cl", "quadrupole_coupling_size_MHz": 3.81, "highest_NQR_line_MHz": 1.94}, "Cl2": {"Vzz_1e21_V_per_m2": -8.93, "asymmetry": 0.09, "Vzz_axis": "at 88° to its shortest bond (to Cd)", "isotope": "35Cl", "quadrupole_coupling_size_MHz": 17.6, "highest_NQR_line_MHz": 8.83}, "Cl3": {"Vzz_1e21_V_per_m2": -7.51, "asymmetry": 0.12, "Vzz_axis": "at 88° to its shortest bond (to Cd)", "isotope": "35Cl", "quadrupole_coupling_size_MHz": 14.8, "highest_NQR_line_MHz": 7.43}}}, "ground_state": {"method": "r²SCAN+rVV10", "program": "dft", "energy_above_hull_meV_per_atom": 42, "magnetic_order": "none"}, "notes_on_the_results": {"notes": ["By Löwdin's projections, Cl1's p orbital along the axis of Vzz holds 1.89 electrons, and the two across it 1.87 each on average; Cl2's p orbital along the axis of Vzz holds 1.95 electrons, and the two across it 1.84 each on average; Cl3's p orbital along the axis of Vzz holds 1.92 electrons, and the two across it 1.84 each on average. These counts move charge from anions to cations, so they compare only between sites with like neighbours, and to about 0.03 electron. In our tests an imbalance of under 0.2 electron followed the gradient poorly."]}, "run_times": {"this_property": ["r²SCAN+rVV10 single point with electric field gradients (13 atoms, 120 k-points): 15 s on 16 vCPUs (Intel Xeon).", "r²SCAN+rVV10 single point (13 atoms, 120 k-points): 23 s on 16 vCPUs (Intel Xeon).", "Together these used 10 vCPU-minutes."]}}